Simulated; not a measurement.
{"formula": "Na3BaAs2", "space_group": "Immm", "property": "Bader charges", "method": {"name": "r²SCAN+rVV10, with Bader's analysis of the density", "program": "our DFT code", "known_error": "In our tests on over 100 crystals, our DFT code's and VASP's mean charges of an element differed by 0.01 e in the median, and by about 0.3 e at most, in perchlorates, where our DFT code's match a calculation with all the electrons."}, "notes": ["Sites are numbered by element in the order of the structure's list, and are given only where an element's atoms differ by 0.05 e or more.", "A Bader charge is not an oxidation state: in a salt it's usually smaller, and in an alloy it also counts how the atoms share the space.", "Our own script averages the atoms' charges, and gives any maximum of the density on a bond between two like atoms of a non-metal or metalloid to those atoms.", "The remaining notes are on the crystal's structure and ground state.", "The gap in r²SCAN+rVV10 is typically 20 to 30% too narrow, by our tests."], "values": {"mean_charges_e": {"Na": 0.78, "Ba": 1.23, "As": -1.78}, "charges_of_unlike_sites_e": {"As1": -1.42, "As2": -2.15}, "mean_basin_volumes_Å3": {"Na": 10.9, "Ba": 30.4, "As": 49.2}}, "structure": {"cell": {"a": 4.762, "b": 8.958, "c": 15.134}, "sites": [["Na", "4g", 0, 0.3409, 0], ["Na", "8l", 0, 0.1883, 0.336], ["Ba", "4i", 0, 0, 0.1362], ["As", "4h", 0, 0.3619, 0.5], ["As", "4j", 0.5, 0, 0.3069]], "relaxed_in": "r²SCAN+rVV10", "starting_structure": "a calculated one from the Alexandria database"}, "ground_state": {"method": "r²SCAN+rVV10", "program": "our DFT code", "energy_above_hull_meV_per_atom": 31, "magnetic_order": "none"}, "run_times": {"this_property": ["Our DFT code, r²SCAN+rVV10 single point with Bader charges (12 atoms, 135 k-points): 34 s on 4 vCPUs (AMD EPYC)."]}}